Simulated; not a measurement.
{"material": "amorphous C₆₃H₁₈Si₁₃N₆ at 2.643 g/cm³", "nominal_atomic_percent": {"C": 63.0, "H": 18.0, "N": 6.0, "Si": 13.0}, "how_its_cells_were_made": "Learned potentials (NEPs) cooled 6 melts of about 115 atoms (starting temperature 4000 K) at 8.8 to 35 K/ps, at the stated density. Of several coolings of each, the amorphous one of lowest energy was annealed by the learned potential PET-MAD. The amorphous ones were 6 from NEP89. VASP, in r²SCAN+rVV10 without spin, then relaxed each glass's atoms at 0 K. Springs hindered gas molecules from forming while it was hot. The density is an input. So fast a quench leaves far more dangling bonds than a real film has, and the composition may really crystallise or unmix.", "cell": "Number 5 of 6. One cell's values scatter about the glass's.", "atoms_in_the_cell": {"C": 73, "H": 21, "N": 7, "Si": 15}, "structure": {"method": "A learned potential's quench, last relaxed in r²SCAN+rVV10 by our DFT code.", "cubic_cell_side_angstrom": 9.621, "positions_angstrom": {"C": [[5.57, 8.54, 6.33], [8.05, 5.74, 3.45], [7.04, 3.39, 4.53], [9.05, 4.66, 3.85], [1.66, 8.04, 2.98], [6.19, 9.53, 0.38], [4.1, 3.14, 9.6], [3.58, 3.3, 3.14], [6.91, 6.99, 7.75], [6.5, 3.66, 3.14], [1.14, 3.07, 2.92], [0.58, 8.39, 3.99], [7.68, 4.13, 7.22], [2.27, 4.08, 3.45], [2.17, 2.61, 8.21], [3.82, 5.33, 6.52], [4.94, 5.11, 2.0], [2.28, 6.69, 3.39], [1.85, 3.41, 5.92], [3.32, 9.46, 1.68], [2.34, 0.02, 8.25], [2.98, 6.58, 4.57], [3.63, 4.28, 7.44], [2.29, 8.13, 8.23], [7.61, 6.66, 4.62], [4.66, 7.52, 6.02], [0.65, 5.23, 1.95], [6.53, 8.29, 7.25], [2.33, 4.27, 4.94], [7.3, 0.1, 9.22], [4.42, 4.17, 8.63], [4.88, 9.17, 9.45], [3.67, 7.7, 5.07], [3.41, 1.97, 3.27], [8.47, 3.77, 4.91], [2.11, 6.3, 0.14], [0.92, 1.76, 3.79], [1.99, 5.44, 2.72], [6.27, 2.9, 5.57], [4.72, 0.27, 8.32], [3.85, 0.7, 6.24], [0.39, 4.52, 8.85], [5.45, 5.75, 3.29], [8.41, 4.63, 6.21], [6.6, 4.59, 0.11], [6.3, 7.66, 2.13], [3.09, 0.47, 5.03], [1.96, 5.29, 1.24], [4.76, 6.32, 6.79], [3.55, 0.43, 7.54], [5.35, 0.42, 6.15], [7.13, 9.56, 7.74], [6.78, 3.02, 6.96], [5.4, 7.23, 3.18], [2.76, 7.49, 9.51], [2.54, 3.44, 7.18], [3.37, 8.93, 4.4], [5.56, 5.03, 8.7], [6.32, 2.21, 7.94], [1.2, 5.8, 8.6], [6.63, 6.82, 1.14], [6.31, 5.37, 1.37], [5.89, 0.85, 7.54], [2.66, 9.19, 3.07], [3.08, 5.38, 5.33], [5.72, 6.08, 7.8], [4.92, 3.66, 2.41], [2.93, 2.44, 9.37], [0.01, 4.01, 2.61], [2.35, 1.1, 3.81], [4.98, 2.68, 1.14], [6.8, 5.12, 2.86], [3.82, 8.34, 0.67]], "H": [[8.88, 3.52, 1.98], [1.08, 8.48, 4.96], [0.27, 5.18, 4.34], [0.78, 3.87, 9.61], [5.62, 7.76, 4.08], [9.49, 7.59, 4.13], [1.86, 5.6, 7.75], [4.41, 7.61, 1.2], [7.55, 7.7, 4.32], [4.38, 7.5, 2.91], [2.83, 7.75, 7.36], [7.08, 3.0, 2.48], [1.5, 2.73, 1.95], [2.36, 4.33, 0.93], [5.18, 2.93, 5.45], [6.6, 6.37, 4.9], [7.83, 2.34, 0.75], [0.44, 3.95, 7.93], [1.26, 7.97, 1.96], [5.04, 5.35, 4.21], [4.06, 5.48, 1.5]], "N": [[9.24, 8.19, 9.32], [5.93, 0.74, 3.16], [8.02, 0.34, 4.87], [9.32, 7.92, 6.64], [0.56, 1.15, 0.17], [8.47, 0.12, 2.1], [9.6, 1.3, 6.71]], "Si": [[7.89, 7.04, 9.42], [8.21, 4.86, 8.88], [2.3, 0.82, 0.4], [9.29, 0.33, 3.59], [1.0, 1.26, 8.06], [8.93, 0.07, 0.44], [0.34, 2.47, 5.44], [8.57, 9.55, 6.49], [8.27, 6.53, 6.32], [6.43, 0.99, 4.75], [6.55, 2.74, 0.13], [4.56, 1.17, 2.17], [0.58, 7.52, 8.1], [6.81, 9.36, 2.1], [8.99, 6.55, 1.97]]}}, "density": {"method": "It's an input.", "g_per_cm3": 2.64}, "pressure": {"method": "The static pressure at that density, in r²SCAN+rVV10 by our DFT code.", "known_error": "It was within 1.5 GPa of VASP's in 19 films. It depends on the quench, and isn't a prediction of a deposited film's stress.", "gpa": 9.3}, "thermal_conductivity": {"method": "Calculated by the harmonic theory of Allen and Feldman, in r²SCAN+rVV10 without spin, by our plane-wave PAW DFT code. That relaxed the cell's atoms again at its volume, to 0.003 eV/Å, and found its force constants by perturbation theory, at 500 eV and the k-point (¼, ¼, ¼). They were interpolated to 4×4×4 wavevectors. The long-ranged forces of the Born charges are left out in this cell, where the filled and empty levels at that k-point, which may be a defect's, lie within 0.5 eV, and the levels there are smeared by 0.05 eV. A mode's diffusivity sums its couplings to the others by the heat flux, and we gave that sum's delta function a Gaussian's standard deviation of 2.4 meV, which is four spacings of the lower half of the modes. The modes have Bose–Einstein statistics, and the structure is frozen at every temperature. Anharmonicity, the long free paths of sound waves, any electrons' heat and a film's interfaces are left out.", "known_error": "It failed its check, and can read far too low. For 17 films of silicon nitride, silicon and carbon at room temperature, it gave a median 0.7 of the measured value, and 0.4 to 1.0 for eight in ten. It told them apart no better than one constant does. Hydrogenated silicon came out at a third of the measured value, and a bulk diamond-like carbon at under a tenth. Three carbon films read 0.8 to 1.5 at room temperature, and 0.4 to 0.9 at 100 K.", "cautions": ["Some of these results are doubtful; see the notes after them."], "at_300_k_w_per_m_k": 1.35, "along_x_y_and_z_at_300_k_w_per_m_k": [1.24, 1.32, 1.49], "by_temperature_w_per_m_k": {"100 K": 0.443, "150 K": 0.746, "200 K": 0.999, "250 K": 1.2, "300 K": 1.35, "400 K": 1.56, "500 K": 1.69, "600 K": 1.78}, "notes_on_the_results": {"cautions": ["In this cell, halving or doubling the Gaussian changes the value at 100 K by 26%."]}}, "run_times": ["r²SCAN+rVV10 relaxation, perturbation theory and Allen–Feldman sums in our DFT code (116 atoms): 435 s on 16 vCPUs (AMD EPYC)."]}